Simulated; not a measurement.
{"what": "The least recoil energy that knocks Cl off a surface, as in sputtering and in the ion step of plasma atomic layer etching", "surface": "bare TiN(100), then modified (N replaced by 3 Cl: 1 in the cell, or 1.4 per nm²)", "kick": "It's given to the Cl atom, along the outward normal.", "series": "Other records change the material, its ending, the modifier, its coverage, the kicked atoms or the angle.", "method": "Born–Oppenheimer molecular dynamics in plane-wave PAW DFT, with r²SCAN in VASP, a cutoff of 400 eV and no dipole correction. It has a shifted 2×2 mesh, Gaussian smearing of 0.2 eV, whose free energy it follows, and the PAW files Cl, N and Ti_pv.", "search": "The kicked atoms are given one common velocity, and the rest start still, at 0 K. Velocity Verlet moves them on VASP's forces, with no thermostat and a time step that keeps each move under about 0.1 Å. As bonds stretch, the electrons are solved again from spin-polarised starts, and a lower state is taken. A trial near the threshold then goes back to about where that state became the lower. The energy that it still gains is added to the outward motion of the kicked atoms and their ligands. A trial ends once the leading atom has turned back, or has come clear, with whatever it carries, by 2.5 Å more than the covalent radii's sum and at least 4 Å, or by 0.8 Å less once it's over the whole slab and pulled by under 0.2 eV/Å. One that does neither in 1.6 ps or 700 steps, or that nears the slab's next image, counts as not leaving. One that is clear counts as leaving if it has energy to spare. That is its kinetic energy along the normal, less the binding that remains and the numerical drift of the total energy, of which a hot molecule, or one with atoms that weren't kicked, is charged only its rise's share. The binding comes from the slab and the fragment calculated apart, each neutral and as it stands. Kicks are tried until one that takes it off and one that doesn't lie within 6%. That assumes that a stronger kick never does less, which can fail where the atom runs into others or can take them with it. Where that seemed likely, a weaker kick was tried too.", "limits": "This is one site and one direction, and counts only the first flight. What leaves is taken to be neutral, and the electrons stay in their lowest state that was found. Their total spin is free to change, which a real flight may be too quick for, and would then cost more. There are no vibrations, which would spread the threshold, and no spin–orbit coupling, which would lower it for a heavy open-shell atom. It isn't the ion energy at which sputtering begins, since an ion passes on only part of its energy, and that has to be turned outwards.", "check_against_measurements": "Three thresholds in r²SCAN were checked against electron-beam damage. A threshold's largest part is the energy to free an atom, which was checked by 24 elements' cohesive energies, without zero-point or spin–orbit terms. In r²SCAN those are a mean of 0.36 eV (6%) off, and the differences between elements 0.51 eV (25%), of which 94% have the right sign. The three thresholds meet the marks that were set beforehand, and those differences miss theirs, of 20%. Neither check has a surface of this sort, so it's unchecked.", "slab": "Ti₃₂Cl₃N₃₁, over 71 Å². The slab was cut from the bulk crystal, with 4 atomic layers. The lowest 2 are held at the bulk's places. The modified layer is the lowest, in r²SCAN+rVV10 in our DFT code, of those that learned potentials proposed after 5,100 trial structures. A plasma leaves a layer that is less ordered, and often thicker. Its lattice is r²SCAN+rVV10's, from our DFT code. Its free atoms were relaxed in r²SCAN in VASP, to a largest force of 0.03 eV/Å.", "threshold_in_r²SCAN": {"eV": 4.17, "between_eV": [4.142, 4.37], "found": "where the spare energy vanishes, by interpolation", "the_Cl_leaves_just_above_it_as": "Cl", "ratio_to_the_frozen_removal_energy": 0.97}, "doubts": ["Some of these results are doubtful; see the notes after them."], "the_kicked_atoms": {"about": "In r²SCAN, before the kick. Bonds are judged by distance, up to 1.25 times the covalent radii's sum, but none is counted between a compound's cations, and only one for an H on a non-metal. Bader's charges scatter by about 0.1 e between like atoms.", "kicked_mass_Da": 35.5, "depth_of_the_Cl_under_the_highest_atom_Å": 0.0, "bonds_to_the_rest_Å": {"Cl–Ti": [2.3]}, "Bader_charges_e": {"the_kicked_Cl": -0.64, "mean_of_the_atoms_that_hold_it": {"Ti": 1.89}}}, "frozen_removal_energy": {"about": "The energy to take the kicked atoms far away with every atom frozen, theirs and the slab's, as single points on the r²SCAN structure. The slab and the free atoms are each neutral, and each the lowest that a few starting spins led to. The other methods start from r²SCAN's electronic states, and only rVV10 has long-range dispersion. Nothing relaxes, so it's more than a desorption energy.", "eV": {"r²SCAN": 4.28, "r²SCAN+rVV10": 4.42, "PBEsol": 4.29, "RPBE": 3.83}, "the_methods": "agree that it costs energy", "spread_eV": 0.59, "spread_%_of_r²SCAN's": 13.8, "moments_in_r²SCAN_μB": {"free Cl": 1, "the slab that is left": 0.0}}, "trials_in_r²SCAN": [{"kick_eV": 4.142, "outcome": "Cl comes clear, but would fall back", "after_fs": 85, "steps_calculated": 34, "highest_rise_Å": 2.68, "kinetic_energy_along_the_normal_eV": 0.93, "binding_that_remains_eV": 1.01, "spare_eV": -0.03, "gained_by_changes_of_spin_state_eV": 0.03, "drift_of_the_total_energy_%_of_the_kick": -1.3}, {"kick_eV": 4.37, "outcome": "Cl leaves", "after_fs": 81, "steps_calculated": 33, "highest_rise_Å": 2.71, "kinetic_energy_along_the_normal_eV": 1.16, "binding_that_remains_eV": 1.02, "spare_eV": 0.18, "gained_by_changes_of_spin_state_eV": 0.04, "drift_of_the_total_energy_%_of_the_kick": -1.1}, {"kick_eV": 6.292, "outcome": "Cl leaves", "after_fs": 58, "steps_calculated": 31, "highest_rise_Å": 2.76, "kinetic_energy_along_the_normal_eV": 3.04, "binding_that_remains_eV": 1.07, "spare_eV": 2.03, "gained_by_changes_of_spin_state_eV": 0.04, "drift_of_the_total_energy_%_of_the_kick": -0.9}], "the_slowest_flight_that_left": {"about": "In r²SCAN, after the kick of 4.37 eV. The rise, the kinetic energy and the pull are along the normal, for the centre of mass of the kicked atoms with any ligands that hung on them, less any that have broken away. Their moment is that within the PAW spheres, which hold only part of it.", "columns": ["fs", "rise_Å", "kinetic_energy_eV", "the_cell's_potential_energy_eV", "pull_back_eV_per_Å", "moment_μB"], "rows": [[10.64, 0.5, 3.66, 0.7, 2.06, 0.0], [23.6, 1.03, 2.62, 1.71, 1.79, 0.0], [39.05, 1.57, 1.83, 2.48, 1.15, 0.0], [55.89, 2.06, 1.39, 2.83, 0.62, 0.0], [72.73, 2.5, 1.17, 2.86, 0.32, 0.0]], "hardest_pull_eV_per_Å": 2.06, "at_a_rise_of_Å": 0.59, "as_Cl_comes_clear": {"angle_from_the_normal_deg": 0, "kinetic_energy_of_its_sideways_motion_eV": 0.0, "kinetic_energy_of_the_slab_eV": 0.31, "largest_move_of_an_atom_of_the_slab_Å": 0.2}}, "least_energy_of_a_particle_that_could_give_the_kick": {"about": "By the kinematics of one elastic head-on collision, from the r²SCAN threshold. They hold only for one direct hit from behind the atom, as by an electron that has crossed a thin foil, and aren't thresholds for a plasma's ions.", "an_ion_eV": {"He": 11.4, "Ne": 4.51, "Ar": 4.19, "Kr": 4.99, "Xe": 6.23}, "an_electron_keV": 63.5}, "tests_of_the_method": {"The frozen removal energy in r²SCAN on a shifted 4×4 mesh": {"eV": 4.29, "difference_eV": 0.01, "difference_%": 0.2}}, "structure": {"about": "In Å, with atoms counted from 0.", "cell": [[8.449, 0.0, 0.0], [0.0, 8.449, 0.0], [0.0, 0.0, 22.8]], "symbols": ["Ti", "Ti", "Ti", "Ti", "Ti", "Ti", "Ti", "Ti", "N", "N", "N", "N", "N", "N", "N", "N", "Ti", "Ti", "Ti", "Ti", "Ti", "Ti", "Ti", "Ti", "N", "N", "N", "N", "N", "N", "N", "N", "Ti", "Ti", "Ti", "Ti", "Ti", "Ti", "Ti", "Ti", "N", "N", "N", "N", "N", "N", "N", "N", "Ti", "Ti", "Ti", "Ti", "Ti", "Ti", "Ti", "Ti", "N", "N", "N", "N", "N", "N", "N", "Cl", "Cl", "Cl"], "positions": [[2.112, 4.224, 2.0], [4.224, 6.336, 2.0], [2.112, 0.0, 2.0], [4.224, 2.112, 2.0], [6.336, 4.224, 2.0], [0.0, 6.336, 2.0], [6.336, 0.0, 2.0], [0.0, 2.112, 2.0], [4.224, 4.224, 2.0], [6.336, 6.336, 2.0], [4.224, 0.0, 2.0], [6.336, 2.112, 2.0], [0.0, 4.224, 2.0], [2.112, 6.336, 2.0], [0.0, 0.0, 2.0], [2.112, 2.112, 2.0], [4.224, 4.224, 4.112], [6.336, 6.336, 4.112], [4.224, 0.0, 4.112], [6.336, 2.112, 4.112], [0.0, 4.224, 4.112], [2.112, 6.336, 4.112], [0.0, 0.0, 4.112], [2.112, 2.112, 4.112], [6.336, 4.224, 4.112], [0.0, 6.336, 4.112], [6.336, 0.0, 4.112], [0.0, 2.112, 4.112], [2.112, 4.224, 4.112], [4.224, 6.336, 4.112], [2.112, 0.0, 4.112], [4.224, 2.112, 4.112], [6.336, 4.224, 6.169], [0.005, 6.31, 6.3], [6.336, 0.0, 6.268], [0.005, 2.139, 6.3], [2.112, 4.224, 6.236], [4.219, 6.31, 6.301], [2.112, 0.0, 6.242], [4.219, 2.139, 6.301], [-0.003, 4.224, 6.259], [2.112, 6.346, 6.285], [0.007, 0.0, 6.257], [2.112, 2.103, 6.285], [4.227, 4.224, 6.259], [6.336, 6.336, 6.268], [4.217, 0.0, 6.257], [6.336, 2.112, 6.268], [0.106, 4.224, 8.314], [2.111, 6.368, 8.544], [0.019, 0.0, 8.288], [2.111, 2.081, 8.544], [4.117, 4.224, 8.315], [6.336, 6.438, 8.313], [4.204, 0.0, 8.288], [6.336, 2.01, 8.313], [2.112, 4.224, 8.335], [4.248, 6.323, 8.409], [2.111, 0.0, 8.336], [4.248, 2.125, 8.409], [-0.026, 6.323, 8.406], [6.336, 0.0, 8.418], [-0.026, 2.125, 8.407], [2.099, 6.358, 10.843], [2.101, 2.09, 10.843], [6.337, 4.224, 9.893]], "held_atoms": [0, 1, 2, 3, 4, 5, 6, 7, 8, 9, 10, 11, 12, 13, 14, 15, 16, 17, 18, 19, 20, 21, 22, 23, 24, 25, 26, 27, 28, 29, 30, 31], "kicked_atoms": [63], "direction_of_the_kick": [0, 0, 1], "moves_of_over_0.2_Å_by_the_end_of_the_trial_at_4.37_eV": {"Cl 63": [0.0, 0.01, 2.71]}}, "notes_on_the_results": {"doubts": ["At 4.142 eV much binding remained where the trajectory stopped, 1.01 eV (24% of the kick). That usually means that the fragment still shares charge with the slab, which r²SCAN exaggerates. Any further loss to the slab is neglected.", "At 4.37 eV much binding remained where the trajectory stopped, 1.02 eV (23% of the kick). That usually means that the fragment still shares charge with the slab, which r²SCAN exaggerates. Any further loss to the slab is neglected."]}, "run_times": ["r²SCAN relaxation in VASP (66 atoms): 1,089 s on 32 vCPUs (AMD EPYC).", "single point in VASP (r²SCAN), 7 runs (65 to 66 atoms): 169 to 849 s each on 32 vCPUs (AMD EPYC, Intel Xeon).", "single points of a free atom or molecule in VASP, in several spin states (r²SCAN) (1 atoms): 31 s on 16 vCPUs (AMD EPYC).", "a leg of a r²SCAN trajectory in VASP, 5 runs (66 atoms): 1,057 to 5,399 s each on 32 vCPUs (AMD EPYC, Intel Xeon).", "single points in VASP (r²SCAN, r²SCAN+rVV10, PBEsol, RPBE), 2 runs (65 to 66 atoms): 218 to 379 s each on 32 vCPUs (AMD EPYC).", "single points of a free atom or molecule in VASP, in several spin states (r²SCAN, r²SCAN+rVV10, PBEsol, RPBE) (1 atoms): 41 s on 16 vCPUs (AMD EPYC).", "r²SCAN single point in VASP, with Bader's charges by critic2 (66 atoms): 167 s on 32 vCPUs (Intel Xeon)."]}